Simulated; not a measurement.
{"formula": "CaCo6Ga12", "space_group": "R-3m", "property": "altermagnetism and spin splitting", "method": {"name": "r²SCAN", "program": "dft", "known_error": "Its classing of a given order agreed with a second analysis for all 137 antiferromagnets in our tests, so it is as sure as the calculated order and structure."}, "notes": ["The remaining notes are on the crystal's structure and ground state.", "r²SCAN puts the magnetic metals Cr, Fe and Co too low in energy beside many of their compounds, so one that has been made can seem unstable, most of all where that element is among its competing phases."], "caution": "The crystal's structure or ground state is in some doubt; see the notes after the results.", "values": {"is_altermagnet": false, "largest_spin_moment_within_a_sphere_μB": 0.72}, "structure": {"cell": {"a": 10.891, "c": 8.332}, "sites": [["Ca", "3a", 0, 0, 0], ["Co", "18h", 0.1391, 0.8609, 0.5882], ["Ga", "18g", 0.3824, 0, 0.5], ["Ga", "18h", 0.0896, 0.9104, 0.3264]], "relaxed_in": "r²SCAN", "starting_structure": "a calculated one from the Alexandria database"}, "ground_state": {"method": "r²SCAN", "program": "dft", "energy_above_hull_meV_per_atom": 122, "magnetic_order": "antiferromagnetic"}, "notes_on_the_results": {"notes": ["In the calculated order, spins are parallel out to 3.01 Å, and opposed in all of the Co–Co pairs at 3.89 Å and in none at 4.21 Å. The real crystal's pattern can be another.", "It isn't an altermagnet, since a translation takes one spin's atoms to the other's, which makes the two spins' bands the same at every k-point. None of the orders that were searched is one.", "The remaining notes are on the crystal's structure and ground state.", "DFT often gives a metal weak moments that the real one lacks, so this one's may not be real."]}}